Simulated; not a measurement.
{"reaction": "[Fe(C₄H₅O₆)(H₂O)₄]⁺ ⇌ [Fe(C₄H₄O₆)(H₂O)₃] + H₂O + H⁺", "what": "Loss of a proton from Fe(II) with 1 × L-tartrate, at a net charge of +1", "ligand": {"name": "L-tartrate", "as_a_neutral_molecule": "C₄H₆O₆", "SMILES_without_its_movable_protons,_and_with_its_donors_numbered": "[O-:2]C(=[O:3])[C@H]([O-:1])[C@@H]([O-:6])C([O-:4])=[O:5]"}, "about": "An equilibrium in water at 25 °C and infinite dilution, of the sort that decides what wet etches, cleans and polishes dissolve and keep in solution. A complex here has one central atom, and is given in its lowest form found, with whatever number of bound waters that has. Ions and ligands are crossed to fill series, so many of these species would really precipitate, polymerise or react further, or form too slowly to be seen, and none of that is considered.", "series": ["Loss of a proton from M(II) with 1 × L-tartrate, at a net charge of +1", "Loss of a proton from Fe(II) with 1 × L, at a net charge of +1", "Loss of a proton from Fe(II) with n × L-tartrate, at a net charge of +3 − 2n", "Loss of a proton from Fe(II) with 1 × L-tartrate, at a net charge of q"], "method": {"solvent": "There are two models of the water, both inside a continuum. The fuller one gives each solute 12 explicit outer waters, beyond any that are bound to its centre. The other has no outer waters. The continuum has no hydrogen bonds, and hydrates small or highly charged ions too weakly, so without outer waters a reaction that neutralises charge is often too favourable by many powers of ten.", "structures": "The learned potential OrbMol-v2, with a cheap continuum and corrections from DFT, searched the number of bound waters, the donors, the protons' places, the shape and the conformation. The lowest forms were then relaxed in B3LYP-D4 by PySCF, in C-PCM water with SMD's radii, with def2-SVP on H to F, def2-TZVP on heavier atoms (less the main groups' f functions), and diffuse functions on N, chalcogens and halogens. They were ranked by their free energy in ωB97M-V, the main method, less 8 kJ/mol for each bound water, which is our estimate of its gain from outer waters. The lowest was given outer waters, as were any close second and any likely form with one or two more bound waters, which may last only among outer ones. The lowest of those was then taken, by that method and the potential's vibrations, or by DFT's own where those were in doubt. It's used in every method. The model with no outer waters uses the form from which that cluster was begun, which needn't be its own lowest. Except under its clusters, a species is described below as it is with no outer waters.", "outer_waters": "The learned potential searched about 250 arrangements of the outer waters on that form, and B3LYP-D4 relaxed the whole of the likeliest cluster in which the solute keeps its protons and ligands. Its vibrations are from one-sided differences of DFT's forces, less the potential's estimate of their anharmonic error. A solute X has the chemical potential of X(H₂O)₁₂, less that of (H₂O)₁₂ at a twelfth of the liquid's concentration. One minimum so stands for the liquid's many arrangements. Bound waters may come off as it relaxes, which leaves more than 12 outer ones, and those further ones are subtracted at water's own chemical potential. The solute's conformation isn't searched again among the waters, so it may keep an inner hydrogen bond that they would really open. A free ligand, or an ion with only water's ligands, usually has the mean of two or three independent searches. Any CCSD(T) value with outer waters is ωB97M-V's, plus what CCSD(T) changes in the reaction without them, in which each proton is for this counted as H₃O⁺ less H₂O. There is none if a species has another form among the waters.", "free_energies": "All methods share the terms for nuclear motion: a rigid rotor with B3LYP-D4's unscaled harmonic vibrations, from differences of its forces, with Grimme's free-rotor entropy for modes under about 100 cm⁻¹. Small imaginary wavenumbers, which waters' nearly free turns often give, count as real. The terms include the spin's multiplicity and the symmetry number, which for a complex and its clusters is that of its donors on the nearest ideal polyhedron, halved if it's chiral and its ligand isn't. A linear complex has the whole molecule's, if that is larger. Other forms, conformers and orbital degeneracy aren't counted. Solutes are at 1 mol/L, and water is the pure liquid.", "energies": "Final energies are single points by PySCF, in the def2-TZVPD basis with density fitting, in SMD's continuum of water at 25 °C, with SMD18's radii for Br and I and at least 2 Å for each metal. Elements past Kr have def2's scalar-relativistic core potentials, and there is no other relativity, no spin–orbit coupling and no counterpoise correction. The second continuum is C-PCM, with 1.2 times the van der Waals radii (1.32 Å for H, and at least 2.4 Å for metals) and no surface tensions. The values in a vacuum are on the same structures. There most ions with two or more negative charges don't bind their last electrons, which only the basis holds in. ωB97M-V was repeated in def2-QZVPPD, as a check of the basis. Psi4 repeated ωB97M-V as a second code, with PCMSolver's IEF-PCM on the same spheres, in the median of five tilings. It began from PySCF's orbitals in a small basis, and took from PySCF SMD's surface tensions and any core potentials' integrals. Open shells are unrestricted. Several fillings of the centre's open shell were tried where its levels lie close.", "water": "With outer waters, a water molecule's chemical potential is the step from (H₂O)₁₂ to (H₂O)₁₃, by the means of about 16 searches of each. Without them, it's that of one molecule in the continuum, at 55.34 mol/L.", "protons": "With outer waters, the proton's chemical potential is calculated, as the step from (H₂O)₁₂ to H⁺(H₂O)₁₂. Without them it isn't calculated: its hydration free energy is −1112.5 kJ/mol, which Tissandier and colleagues derived from measurements (as given by Kelly, Cramer and Truhlar, J. Phys. Chem. B 111, 408).", "properties": "Charges, spins and Wiberg's bond orders are of ωB97M-V's orbitals in SMD, in intrinsic atomic orbitals that are built on the free atoms' Hartree–Fock orbitals. The frontier levels are that calculation's too, where the lowest empty one is often a diffuse state, and the dipole is about the centre of mass.", "tests": "Of 464 species that were searched again with twice the starts, 13 came out over 14 kJ/mol lower with outer waters, which is 2.5 powers of ten in a constant, and 13 as much higher. The largest fall was 25 kJ/mol. Of 925 searches of outer waters on ions that had several, 1 ended over 25 kJ/mol above their middle one, or the lower of two. Such a stray is left out, but wouldn't be noticed in a complex with a ligand, which nearly always has only one. In 189 reactions with no outer waters, ωB97M-V/def2-QZVPPD was 2.9 kJ/mol from the main method on average (4.2% of their free energies' mean size). In 189 reactions with no outer waters, ωB97M-V by Psi4 was 0.9 kJ/mol from the main method on average (1.3% of their free energies' mean size).", "runs": "The runs below include those on rival forms, whose warnings needn't apply to the forms that are used."}, "results": [{"model": "with 12 outer waters", "equation": "[Fe(C₄H₅O₆)(H₂O)₄]⁺ ⇌ [Fe(C₄H₄O₆)(H₂O)₃] + H₂O + H⁺", "known_error": "Against 183 pKa values of complexes and oxoacids that were measured, or follow from measured constants, ωB97M-V's values with 12 outer waters were 1.6 powers of ten off on average (26% of their mean size), with a mean error of −0.3. The other methods' average misses were: PBE0-D3(BJ) 2.2, r²SCAN-D4 2.6, CCSD(T) 2.1 (on 81). Between like-charged cases that differ only in the ion or the ligand, the 1548 changes were off by 55% of their measured mean size, and 90% of the 1221 of a power of ten or more had the right sign. Within one oxidation state, the 563 changes were off by 80% of their measured mean size, and 85% of the 362 of a power of ten or more had the right sign. The check of ωB97M-V, whose marks were 2 powers of ten, 50% and 85%, was missed. For the 50 with this case's charges, the mean error was −0.1, with a standard deviation of 2.5. For the 9 with this ligand, the mean error was −1.7, with a standard deviation of 3.1. Too few have this ion to give an error for those.", "scatter": "Independent searches of one solute's outer waters scatter by about 6 kJ/mol, which here is a standard deviation of about 1.4 in the value.", "pKa": {"ωB97M-V": 1.6, "PBE0-D3(BJ)": -0.7, "r²SCAN-D4": -0.1}, "agreement": "The 3 methods differ in sign, and span 2.3, or 144% of ωB97M-V's value. They share the structures and the model of the water, whose errors aren't in that spread."}, {"model": "with no outer waters", "equation": "[Fe(C₄H₅O₆)(H₂O)₄]⁺ ⇌ [Fe(C₄H₄O₆)(H₂O)₃] + H₂O + H⁺", "known_error": "Against 184 pKa values of complexes and oxoacids that were measured, or follow from measured constants, ωB97M-V's values with no outer waters were 3.7 powers of ten off on average (61% of their mean size), with a mean error of −1.6. The other methods' average misses were: PBE0-D3(BJ) 3.7, r²SCAN-D4 3.6, LC-ωPBE-D3(BJ) 3.8, CCSD(T) 4.3 (on 98). Between like-charged cases that differ only in the ion or the ligand, the 1583 changes were off by 91% of their measured mean size, and 87% of the 1256 of a power of ten or more had the right sign. Within one oxidation state, the 564 changes were off by 118% of their measured mean size, and 85% of the 363 of a power of ten or more had the right sign. The check of ωB97M-V, whose marks were 2 powers of ten, 50% and 85%, was missed. For the 50 with this case's charges, the mean error was −2.6, with a standard deviation of 3.1. For the 9 with this ligand, the mean error was −3.4, with a standard deviation of 1.5. Too few have this ion to give an error for those.", "pKa": {"ωB97M-V": -0.9, "PBE0-D3(BJ)": 1.5, "r²SCAN-D4": 0.2, "LC-ωPBE-D3(BJ)": 1.2}, "agreement": "The 4 methods differ in sign, and span 2.4. They share the structures and the model of the water, whose errors aren't in that spread.", "in_another_continuum": {"ωB97M-V in C-PCM": -1.6}, "repeats": {"ωB97M-V": -0.86, "ωB97M-V/def2-QZVPPD": -0.15, "ωB97M-V by Psi4": -1.13}}], "free_energy's_parts_kJ_per_mol": {"ωB97M-V energy in a vacuum": 1039.9, "ωB97M-V SMD solvation": 147.9, "the protons' cited hydration": -1112.5, "B3LYP-D4 nuclear motion, with spin and symmetry": -80.2, "total with no outer waters": -4.9, "ωB97M-V change to the model with outer waters": 14.0, "total with 12 outer waters": 9.1}, "species": [{"species": "[Fe(C₄H₅O₆)(H₂O)₄]⁺", "spin": "quintet", "spins_tried": ["quintet"], "ωB97M-V_⟨S²⟩": 6.005, "coordination_number": 6, "shape": "octahedral", "opposite_each_other": ["H₂O and H₂O", "H₂O and alcohol OH of C₄H₅O₆", "H₂O and carboxyl O of C₄H₅O₆"], "bonds_to_the_centre": [{"donor": "carboxyl O of C₄H₅O₆", "B3LYP-D4_lengths_Å": [2.047], "ωB97M-V_bond_orders": [0.23]}, {"donor": "alcohol OH of C₄H₅O₆", "B3LYP-D4_lengths_Å": [2.23], "ωB97M-V_bond_orders": [0.12]}, {"donor": "H₂O", "B3LYP-D4_lengths_Å": [2.141, 2.147, 2.167, 2.193], "ωB97M-V_bond_orders": [0.16, 0.16, 0.15, 0.15]}], "ωB97M-V_charges_e": {"Fe": 1.43, "C₄H₅O₆": -0.72, "H₂O, on average": 0.07}, "ωB97M-V_spin_on_the_centre": 3.79, "the_ligands'_movable_protons_are_on": {"alcohol O, bound to the centre": 1, "alcohol O": 1, "carboxyl O": 1}, "most_positive_proton": {"on": "O", "ωB97M-V_charge_e": 0.436, "B3LYP-D4_bond_length_Å": 0.971}, "ωB97M-V_levels_eV": {"highest filled": -8.676, "lowest empty": 0.424}, "ωB97M-V_dipole_D": 19.75, "ωB97M-V_SMD_solvation_energy_kJ_per_mol": -457.7, "B3LYP-D4_zero_point_energy_kJ_per_mol": 528.6, "symmetry_number": 1, "searched": {"relaxations by the learned potential": 264, "constitutions ranked by DFT": 32, "forms that DFT began to relax": 9}, "other_forms": [{"form": "[Fe(C₄H₅O₆)(H₂O)₅]⁺", "spin": "quintet", "shape": "octahedral", "donors": {"carboxyl O of C₄H₅O₆": 1, "H₂O": 5}, "the_ligands'_movable_protons_are_on": {"carboxyl O": 1, "alcohol O": 2}, "free_energy_above_it_with_no_outer_waters_kJ_per_mol": {"ωB97M-V": 5.2, "PBE0-D3(BJ)": 1.0, "r²SCAN-D4": -1.6, "LC-ωPBE-D3(BJ)": 8.6}}, {"form": "[Fe(C₄H₅O₆)(H₂O)₃]⁺", "spin": "quintet", "shape": "octahedral", "donors": {"carboxyl O of C₄H₅O₆": 2, "alcohol OH of C₄H₅O₆": 1, "H₂O": 3}, "the_ligands'_movable_protons_are_on": {"alcohol O, bound to the centre": 1, "alcohol O": 1, "carboxyl O": 1}, "free_energy_above_it_with_no_outer_waters_kJ_per_mol": {"ωB97M-V": 8.8, "PBE0-D3(BJ)": 7.7, "r²SCAN-D4": 7.6, "LC-ωPBE-D3(BJ)": 6.3}}], "B3LYP-D4_harmonic_wavenumbers_cm⁻¹": "32 44 51 56 71 78 91 100 111 118 132 135 142 158 164 185 211 219 221 254 262 274 279 283 301 316 327 334 337 361 366 416 472 503 507 519 522 529 547 606 631 682 773 826 856 889 909 1004 1070 1125 1176 1209 1237 1269 1306 1372 1389 1400 1420 1574 1578 1580 1594 1651 1771 3073 3132 3425 3688 3748 3756 3757 3782 3783 3807 3824 3833 3834", "B3LYP-D4_atoms_Å": "Fe 0.000 0.000 0.000; O 1.654 0.619 1.036; C 1.565 1.152 2.194; O 2.511 1.620 2.842; C 0.155 1.213 2.825; O -0.789 0.493 2.027; C -0.293 2.673 2.978; O -0.151 3.334 1.741; C -1.736 2.742 3.480; O -1.875 2.176 4.675; O -2.643 3.264 2.866; H 0.216 0.763 3.824; H 0.345 3.139 3.748; O -1.980 -0.462 -0.689; O 0.242 -2.091 0.514; O -0.426 2.053 -0.642; O 1.005 -0.400 -1.848; H -0.450 2.611 0.173; H 0.952 -1.283 -2.248; H -2.350 -1.306 -0.381; H 0.210 -2.751 -0.197; H -2.666 0.204 -0.519; H -1.100 -0.287 2.511; H -0.303 -2.452 1.232; H -1.275 2.195 -1.089; H -0.327 4.283 1.841; H -2.804 2.234 4.969; H 0.911 0.231 -2.579", "forms_compared_with_outer_waters": {"about": "Each is from its own search, and as DFT left it. Their free energies are by ωB97M-V and the learned potential's vibrations, and are unsure by about 10 kJ/mol. ", "forms": [{"form": "[Fe(C₄H₅O₆)(H₂O)₄]⁺", "spin": "quintet", "shape": "octahedral", "donors": {"carboxyl O of C₄H₅O₆": 1, "alcohol OH of C₄H₅O₆": 1, "H₂O": 4}, "the_ligands'_movable_protons_are_on": {"alcohol O, bound to the centre": 1, "alcohol O": 1, "carboxyl O": 1}, "free_energy_kJ_per_mol": 0}, {"form": "[Fe(C₄H₅O₆)(H₂O)₅]⁺", "spin": "quintet", "shape": "octahedral", "donors": {"carboxyl O of C₄H₅O₆": 1, "H₂O": 5}, "the_ligands'_movable_protons_are_on": {"carboxyl O": 1, "alcohol O": 2}, "free_energy_kJ_per_mol": 17}]}, "its_clusters_with_outer_waters": [{"hydrogen_bonds_given_to_the_outer_waters": 9, "hydrogen_bonds_taken_from_them": 6, "ωB97M-V_charge_on_them_e": 0.46, "B3LYP-D4_bonds_to_the_centre_Å": {"carboxyl O of C₄H₅O₆": [2.09], "alcohol OH of C₄H₅O₆": [2.174], "H₂O": [2.146, 2.166, 2.197, 2.23]}, "ωB97M-V_chemical_potential_less_that_with_no_outer_waters_kJ_per_mol": -32.2}], "the_first_cluster's_B3LYP-D4_atoms_Å": "Fe 0.000 0.000 0.000; O 1.887 0.860 0.262; C 2.150 1.567 1.307; O 3.245 2.083 1.549; C 0.981 1.787 2.285; O -0.072 0.894 1.980; C 0.517 3.259 2.181; O 0.413 3.627 0.827; C -0.822 3.400 2.906; O -0.715 3.275 4.206; O -1.878 3.591 2.316; H 1.348 1.609 3.305; H 1.256 3.888 2.704; O -2.052 -0.631 0.283; O 0.564 -2.005 0.698; O -0.828 1.906 -0.811; O 0.207 -0.623 -2.043; H -0.443 2.617 -0.236; H 0.904 -1.306 -2.216; H -2.387 -1.071 -0.533; H 0.341 -2.699 0.020; H -2.652 0.119 0.520; H -0.460 0.468 2.807; H 0.003 -2.241 1.468; H -1.785 1.956 -0.663; H 0.243 4.602 0.753; H -1.634 3.257 4.662; H 0.393 0.118 -2.681; O -0.065 -3.838 -1.209; H -0.850 -3.394 -1.592; H 0.683 -3.560 -1.777; O -0.015 6.277 0.701; H 0.285 6.686 -0.127; H -0.960 6.490 0.753; O -2.997 3.048 5.384; H -3.599 3.794 5.235; H -3.384 2.288 4.880; O 2.144 -2.514 -2.325; H 2.698 -2.224 -1.556; H 2.727 -2.528 -3.099; O -1.171 -0.250 4.053; H -1.328 -1.123 3.627; H -2.070 0.149 4.099; O -3.449 1.501 1.240; H -2.872 2.268 1.442; H -4.215 1.867 0.771; O 2.953 1.971 -2.030; H 2.642 1.531 -1.204; H 3.787 1.530 -2.251; O 3.253 -1.624 0.015; H 3.090 -0.661 -0.023; H 2.442 -1.935 0.470; O -2.137 -2.035 -2.053; H -2.723 -2.040 -2.825; H -1.363 -1.472 -2.294; O -1.593 -2.380 2.390; H -1.977 -1.856 1.650; H -2.115 -3.193 2.453; O 0.870 1.403 -3.684; H 1.684 1.650 -3.173; H 1.192 1.091 -4.543; O -3.715 0.878 3.922; H -3.758 1.054 2.952; H -4.484 0.327 4.133"}, {"species": "[Fe(C₄H₄O₆)(H₂O)₃]", "spin": "quintet", "spins_tried": ["quintet"], "ωB97M-V_⟨S²⟩": 6.006, "coordination_number": 6, "shape": "octahedral", "opposite_each_other": ["H₂O and alcohol OH of C₄H₄O₆", "H₂O and carboxyl O of C₄H₄O₆", "H₂O and carboxyl O of C₄H₄O₆"], "bonds_to_the_centre": [{"donor": "carboxyl O of C₄H₄O₆", "B3LYP-D4_lengths_Å": [2.065, 2.122], "ωB97M-V_bond_orders": [0.21, 0.18]}, {"donor": "alcohol OH of C₄H₄O₆", "B3LYP-D4_lengths_Å": [2.191], "ωB97M-V_bond_orders": [0.13]}, {"donor": "H₂O", "B3LYP-D4_lengths_Å": [2.166, 2.168, 2.169], "ωB97M-V_bond_orders": [0.15, 0.15, 0.15]}], "ωB97M-V_charges_e": {"Fe": 1.42, "C₄H₄O₆": -1.68, "H₂O, on average": 0.09}, "ωB97M-V_spin_on_the_centre": 3.78, "the_ligands'_movable_protons_are_on": {"alcohol O, bound to the centre": 1, "alcohol O": 1}, "most_positive_proton": {"on": "O", "ωB97M-V_charge_e": 0.434, "B3LYP-D4_bond_length_Å": 0.971}, "ωB97M-V_levels_eV": {"highest filled": -8.512, "lowest empty": 0.556}, "ωB97M-V_dipole_D": 23.54, "ωB97M-V_SMD_solvation_energy_kJ_per_mol": -279.0, "B3LYP-D4_zero_point_energy_kJ_per_mol": 431.4, "symmetry_number": 1, "searched": {"relaxations by the learned potential": 792, "constitutions ranked by DFT": 88, "forms that DFT began to relax": 11}, "other_forms": [{"form": "[Fe(C₄H₄O₆)(H₂O)₅]", "spin": "quintet", "shape": "octahedral", "donors": {"carboxyl O of C₄H₄O₆": 1, "H₂O": 5}, "the_ligands'_movable_protons_are_on": {"alcohol O": 2}, "free_energy_above_it_with_no_outer_waters_kJ_per_mol": {"ωB97M-V": 8.1, "PBE0-D3(BJ)": 5.6, "r²SCAN-D4": 0.8, "LC-ωPBE-D3(BJ)": 15.7}}, {"form": "[Fe(C₄H₄O₆)(H₂O)₄]", "spin": "quintet", "shape": "octahedral", "donors": {"carboxyl O of C₄H₄O₆": 2, "H₂O": 4}, "the_ligands'_movable_protons_are_on": {"alcohol O": 2}, "free_energy_above_it_with_no_outer_waters_kJ_per_mol": {"ωB97M-V": 9.3, "PBE0-D3(BJ)": 9.6, "r²SCAN-D4": 3.2, "LC-ωPBE-D3(BJ)": 16.3}}], "B3LYP-D4_harmonic_wavenumbers_cm⁻¹": "46 57 68 77 90 98 106 110 116 117 130 138 169 187 204 237 272 284 297 306 314 341 352 358 381 390 394 436 448 509 518 527 552 554 644 720 767 860 872 962 1042 1072 1130 1195 1210 1311 1324 1345 1358 1445 1446 1574 1579 1581 1625 1643 2998 3103 3627 3750 3752 3755 3756 3827 3830 3832", "B3LYP-D4_atoms_Å": "Fe 0.000 0.000 0.000; O 1.909 -0.531 0.759; C 1.902 -1.369 1.724; O 2.892 -1.696 2.399; C 0.533 -1.974 2.092; O -0.266 -1.977 0.906; C -0.181 -1.178 3.214; O 0.410 -1.469 4.458; C -0.240 0.349 2.988; O -0.567 0.773 1.829; O -0.001 1.072 3.969; H 0.679 -3.002 2.452; H -1.235 -1.521 3.203; O 0.525 1.959 -0.770; O -1.959 0.279 -0.881; O 0.592 -0.919 -1.873; H -1.150 -2.333 1.092; H 0.488 -0.611 4.918; H 1.443 2.239 -0.623; H 0.350 2.130 -1.709; H -2.717 -0.097 -0.405; H -2.216 1.190 -1.096; H 1.175 -1.691 -1.779; H -0.135 -1.209 -2.447", "forms_compared_with_outer_waters": {"about": "Each is from its own search, and as DFT left it. Their free energies are by ωB97M-V and the learned potential's vibrations, and are unsure by about 10 kJ/mol. ", "forms": [{"form": "[Fe(C₄H₄O₆)(H₂O)₃]", "spin": "quintet", "shape": "octahedral", "donors": {"carboxyl O of C₄H₄O₆": 2, "alcohol OH of C₄H₄O₆": 1, "H₂O": 3}, "the_ligands'_movable_protons_are_on": {"alcohol O, bound to the centre": 1, "alcohol O": 1}, "free_energy_kJ_per_mol": 0}, {"form": "[Fe(C₄H₄O₆)(H₂O)₅]", "spin": "quintet", "shape": "octahedral", "donors": {"carboxyl O of C₄H₄O₆": 1, "H₂O": 5}, "the_ligands'_movable_protons_are_on": {"alcohol O": 2}, "free_energy_kJ_per_mol": 8}]}, "its_clusters_with_outer_waters": [{"hydrogen_bonds_given_to_the_outer_waters": 7, "hydrogen_bonds_taken_from_them": 5, "ωB97M-V_charge_on_them_e": 0.18, "B3LYP-D4_bonds_to_the_centre_Å": {"carboxyl O of C₄H₄O₆": [2.133, 2.175], "alcohol OH of C₄H₄O₆": [2.186], "H₂O": [2.115, 2.13, 2.139]}, "ωB97M-V_chemical_potential_less_that_with_no_outer_waters_kJ_per_mol": -34.4}], "the_first_cluster's_B3LYP-D4_atoms_Å": "Fe 0.000 0.000 0.000; O 1.981 -0.457 0.772; C 2.035 -1.160 1.830; O 3.090 -1.517 2.398; C 0.684 -1.534 2.452; O -0.251 -1.667 1.392; C 0.212 -0.459 3.466; O 0.985 -0.538 4.641; C 0.208 0.983 2.920; O -0.284 1.177 1.756; O 0.647 1.874 3.666; H 0.787 -2.482 3.000; H -0.846 -0.697 3.688; O 0.603 1.714 -1.111; O -2.023 0.230 -0.571; O 0.261 -1.296 -1.682; H -1.163 -1.887 1.743; H 1.188 0.386 4.885; H 1.541 1.829 -1.409; H 0.027 2.009 -1.854; H -2.677 -0.505 -0.542; H -2.489 1.088 -0.694; H 1.186 -1.588 -1.914; H -0.124 -0.896 -2.510; O 3.195 2.078 -1.879; H 3.293 2.057 -2.843; H 3.658 1.267 -1.554; O -2.727 -2.198 2.176; H -2.838 -3.093 2.530; H -3.152 -2.215 1.284; O -3.491 -2.064 -0.429; H -2.809 -2.658 -0.845; H -4.336 -2.260 -0.860; O -2.904 2.783 -0.928; H -3.811 3.118 -0.863; H -2.396 3.173 -0.164; O -1.410 -3.473 -1.410; H -0.757 -2.735 -1.481; H -1.065 -4.045 -0.708; O 5.611 -1.047 1.364; H 4.719 -1.227 1.751; H 6.053 -1.909 1.343; O -1.386 3.587 1.143; H -0.922 2.745 1.387; H -0.680 4.194 0.874; O 3.200 -3.268 4.524; H 3.752 -3.992 4.193; H 3.127 -2.644 3.763; O 4.091 -0.270 -0.839; H 4.848 -0.514 -0.262; H 3.323 -0.301 -0.208; O 2.744 -2.136 -2.298; H 3.356 -1.499 -1.850; H 2.934 -2.052 -3.245; O -1.238 2.411 -3.032; H -1.127 3.182 -3.608; H -1.939 2.648 -2.376; O -0.814 -0.175 -3.874; H -1.048 0.751 -3.624; H -1.657 -0.597 -4.099"}], "run_times": ["a search by a learned potential (OrbMol-v2, with a cheap continuum), with single points and forces by B3LYP-D4 in C-PCM water in PySCF, 3 runs (30 to 31 atoms): 1,285 to 2,299 s each on 16 vCPUs (AMD EPYC, Intel Xeon).", "relaxation of the likeliest forms by B3LYP-D4 in C-PCM water, in PySCF, 3 runs (24 to 31 atoms): 874 to 3,121 s each on 16 vCPUs (AMD EPYC, Intel Xeon).", "a search by a learned potential (OrbMol-v2, with a cheap continuum), with single points by B3LYP-D4 in C-PCM water in PySCF (3 atoms): 18 s on 8 vCPUs (AMD EPYC).", "relaxation of the likeliest forms by B3LYP-D4 in C-PCM water, in PySCF (3 atoms): 17 s on 4 vCPUs (AMD EPYC).", "vibrations by B3LYP-D4 in C-PCM water, in PySCF (3 atoms): 5 s on 4 vCPUs (AMD EPYC).", "def2-TZVPD single points in PySCF, in four functionals in SMD water, and in ωB97M-V also in C-PCM and a vacuum (3 atoms): 11 s on 4 vCPUs (AMD EPYC).", "def2-TZVPD single points in PySCF, in four functionals in SMD water, and in ωB97M-V also in C-PCM and a vacuum, 10 runs (24 to 31 atoms): 786 to 1,957 s each on 8 vCPUs (AMD EPYC, Intel Xeon).", "vibrations by B3LYP-D4 in C-PCM water, in PySCF, 4 runs (27 to 31 atoms): 1,048 to 1,465 s each on 32 vCPUs (AMD EPYC, Intel Xeon).", "vibrations by B3LYP-D4 in C-PCM water, in PySCF, 2 runs (24 to 25 atoms): 1,456 to 1,571 s each on 16 vCPUs (AMD EPYC).", "a search of outer waters by a learned potential (OrbMol-v2, with a cheap continuum), 4 runs (60 to 67 atoms): 796 to 1,992 s each on 32 vCPUs (AMD EPYC, Intel Xeon).", "relaxation with outer waters by B3LYP-D4 in C-PCM water, in PySCF, 4 runs (60 to 67 atoms): 1,938 to 2,474 s each on 32 vCPUs (AMD EPYC).", "def2-TZVPD single points in PySCF, in three functionals in SMD water (67 atoms): 1,522 s on 60 vCPUs (AMD EPYC).", "def2-TZVPD single points in PySCF, in three functionals in SMD water, 3 runs (60 to 66 atoms): 1,423 to 2,077 s each on 32 vCPUs (AMD EPYC).", "vibrations with outer waters by B3LYP-D4 in C-PCM water, in PySCF, 11 runs (60 to 64 atoms): 2,344 to 5,293 s each on 32 vCPUs (AMD EPYC, Intel Xeon).", "a search by a learned potential (OrbMol-v2, with a cheap continuum), with single points by B3LYP-D4 in C-PCM water in PySCF (30 atoms): 1,247 s on 16 vCPUs (AMD EPYC).", "ωB97M-V/def2-QZVPPD single point in SMD water, in PySCF (28 atoms): 360 s on 32 vCPUs (AMD EPYC).", "ωB97M-V/def2-QZVPPD single point in SMD water, in PySCF (24 atoms): 574 s on 16 vCPUs (AMD EPYC).", "ωB97M-V/def2-QZVPPD single point in SMD water, in PySCF (3 atoms): 8 s on 4 vCPUs (AMD EPYC)."]}